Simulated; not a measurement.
{"formula": "Cu2NiO2", "space_group": "C2/c", "property": "relaxed structure and formation energy", "method": {"name": "r²SCAN", "program": "dft", "known_error": "On oxides and halides in our tests, it missed measured formation enthalpies by 0.07 eV per atom and volumes by 1% on average. Its competing phases and elements may have used one too. Put on one zero, their energies agreed within 0.13 meV per atom in nine of ten, but about one magnetic run in fifty ended in another state."}, "notes": ["A learned potential took the relaxation's first steps, and DFT finished it. No distortion of lower symmetry was looked for, except any that an order of spins or orbitals brings, so the crystal may be unstable against one.", "The hull is built from a list of measured and predicted phases of these elements, in the same method. Most of those were relaxed by a learned potential and then loosely by DFT, which in a few left the potential's cell as it was.", "In our tests the cohesive energies of 22 transition metals missed by 0.4 eV per atom on average, and a compound carries its elements' errors in proportion.", "A label such as Cu1 counts that element's sites, in the structure's order.", "The formation energy is relative to fcc Cu, ferromagnetic fcc Ni and O₂ molecules.", "r²SCAN binds monovalent Cu in oxides too weakly against divalent Cu and the metal, by about 0.1 eV for each Cu atom in our test against measurement. So it makes Cu₂O unstable against CuO and Cu, though the real one is stable.", "Its gap is called direct or indirect in the zone of the magnetic cell, which is twice as large as the crystal's primitive cell and folds its bands.", "r²SCAN can choose the wrong magnetic order, or give one to a crystal that really has none."], "caution": "Some of these results are doubtful; see the notes after them.", "structure": {"cell": {"a": 7.476, "b": 8.284, "c": 5.257, "beta": 130.43}, "sites": [["Cu", "4a", 0, 0, 0], ["Cu", "4c", 0.25, 0.25, 0], ["Ni", "4e", 0, 0.4277, 0.25], ["O", "8f", 0.1977, 0.4192, 0.7321]], "relaxed_in": "r²SCAN", "before_relaxation": {"source": "a calculated one from the Alexandria database", "space_group": "C2/c", "cell": {"a": 7.671, "b": 8.327, "c": 5.386, "beta": 131.13}, "sites": [["Cu", "4a", 0, 0, 0], ["Cu", "4c", 0.25, 0.25, 0], ["Ni", "4e", 0, 0.4325, 0.25], ["O", "8f", 0.1994, 0.4182, 0.7318]]}}, "values": {"formation_energy_eV_per_atom": -0.619, "energy_above_hull_meV_per_atom": 157, "cohesive_energy_eV_per_atom": 4.24, "band_gap_eV": 0.51, "gap_is_direct": true, "least_direct_gap_eV": 0.51, "density_g_per_cm3": 5.84, "volume_Å3_per_atom": 12.39, "magnetic_order": "antiferromagnetic", "kind_of_order_is_decided_in_this_method": true, "net_moment_μB_per_formula_unit": 0.0, "dimensions_of_bonding": 3, "is_polar": false, "nearest_neighbours_Å": {"Cu–O": 1.84, "Ni–O": 1.94}, "neighbours": {"Cu1": "2 O at 1.85 Å (180° apart) and 6 Cu (2 at 2.63, 2 at 2.79 and 2 at 2.88 Å)", "Cu2": "2 O at 1.84 Å (180° apart) and 6 Cu (2 at 2.79, 2 at 2.85 and 2 at 2.88 Å)", "Ni": "4 O (2 at 1.94 and 2 at 2.00 Å) [NiO₄, with angles of 86, 97, 101 and 176°]", "O": "2 Cu at 1.84 and 1.85 Å and 2 Ni at 1.94 and 2.00 Å"}, "shortest_distances_of_other_pairs_Å": {"Ni–Ni": 2.89, "Cu–Ni": 3.03}, "lowest_mixture_of_other_formulas": [{"formula": "CuO", "space_group": "C2/c", "share_of_atoms": 0.4, "formation_energy_eV_per_atom": -0.771, "structure_is_from": "the Materials Project"}, {"formula": "NiO", "space_group": "Fm-3m", "share_of_atoms": 0.4, "formation_energy_eV_per_atom": -1.167, "structure_is_from": "the Materials Project"}, {"formula": "Cu", "share_of_atoms": 0.2}], "energy_above_that_mixture_meV_per_atom": 157}, "notes_on_the_results": {"notes": ["Another structure of this formula, one built by analogy with a form of Ag₂NiO₂, in space group R-3m, lies 14 meV per atom below the crystal. That structure has a formation energy of −0.632 eV per atom and 9.7 Å³ per atom, and is listed with 5 atoms in its primitive cell. On its own mesh of k-points, that structure's gap is zero in r²SCAN (a full calculation may find another magnetic order, and a gap that differs by about 1 eV).", "Without a U, the gap in r²SCAN of a compound with moments on an open d shell can be several times too narrow."]}, "run_times": {"relaxation_and_ground_state": ["The learned potential PET-OMat, first guess at the structure, which DFT may not use (10 atoms): 7 s on 4 vCPUs (Intel Xeon).", "r²SCAN single point, 10 runs: from 8 s (10 atoms, 150 k-points, light settings) to 64 s (20 atoms, 150 k-points, spin-polarised) on 4 vCPUs, summing to 3.5 min.", "r²SCAN single point, 9 runs (spin-polarised): from 10 s (10 atoms, 384 k-points) to 19 s (20 atoms, 96 k-points, light settings) on 16 vCPUs (AMD EPYC), summing to 2.2 min.", "r²SCAN relaxation (10 atoms, 150 k-points, spin-polarised, 7 steps): 24 s on 16 vCPUs (Intel Xeon).", "r²SCAN single point with band energies, 3 runs (20 atoms, 150 k-points, spin-polarised): from 22 s (bands at 16 k-points) to 51 s (bands at 174 k-points) on 16 vCPUs (AMD EPYC), summing to 1.7 min.", "Together these used 84 vCPU-minutes."]}}